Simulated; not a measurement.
{"formula": "NaMn3(CO3)4", "space_group": "R32", "property": "electric field gradients and quadrupole couplings", "method": {"name": "r²SCAN+U (U = 1.7 eV on Mn)", "program": "dft", "known_error": "In our tests on 74 crystals, none a known magnet or with a U, 83 quadrupole couplings lay typically 10% from the measured ones, but small ones can be far off, and in four salts with nearly degenerate d orbitals Fe's Mössbauer splittings were mostly 1.6 to 3 times too large."}, "notes": ["The gradients are for atoms at rest. Vzz is the tensor's principal value of largest size. A coupling is the size of eQVzz/h, for the isotope's tabulated quadrupole moment Q (Stone, IAEA, INDC(NDS)-0833, 2021). A site's number counts its element's sites in the structure's order.", "The gradients are those of the magnetic state, whose order, uneven filling of the orbitals or slight distortion can give a site a gradient or an asymmetry that the structure's symmetry forbids. Where it makes a site's atoms differ, the largest is given. An NQR line leaves out the hyperfine field of that order, which would split it.", "The remaining notes are on the crystal's structure and ground state.", "r²SCAN+U can choose the wrong magnetic order, or give one to a crystal that really has none."], "caution": "Some of these results are doubtful; see the notes after them.", "structure": {"cell": {"a": 9.652, "c": 7.947}, "sites": [["Na", "3a", 0, 0, 0], ["Mn", "9d", 0.535, 0, 0], ["C", "3b", 0, 0, 0.5], ["C", "9e", 0.4624, 0, 0.5], ["O", "9e", 0.5973, 0, 0.5], ["O", "9e", 0.8672, 0, 0.5], ["O", "18f", 0.0006, 0.2007, 0.8103]], "relaxed_in": "r²SCAN+U (U = 1.7 eV on Mn)", "starting_structure": "a calculated one from the Alexandria database"}, "values": {"sites": {"Na": {"Vzz_1e21_V_per_m2": -0.69, "asymmetry": 0.0, "Vzz_axis": "along c", "isotope": "23Na", "quadrupole_coupling_size_MHz": 1.73, "highest_NQR_line_MHz": 0.866}, "Mn": {"Vzz_1e21_V_per_m2": -1.45, "asymmetry": 0.27, "isotope": "55Mn", "quadrupole_coupling_size_MHz": 11.6, "highest_NQR_line_MHz": 3.43}, "C1": {"Vzz_1e21_V_per_m2": 2.9, "asymmetry": 0.0}, "C2": {"Vzz_1e21_V_per_m2": 2.88, "asymmetry": 0.18}, "O1": {"Vzz_1e21_V_per_m2": 11.6, "asymmetry": 0.68, "isotope": "17O", "quadrupole_coupling_size_MHz": 7.17, "highest_NQR_line_MHz": 2.0}, "O2": {"Vzz_1e21_V_per_m2": 12.3, "asymmetry": 0.97, "isotope": "17O", "quadrupole_coupling_size_MHz": 7.59, "highest_NQR_line_MHz": 2.02}, "O3": {"Vzz_1e21_V_per_m2": 12.3, "asymmetry": 0.87, "isotope": "17O", "quadrupole_coupling_size_MHz": 7.58, "highest_NQR_line_MHz": 2.05}}}, "ground_state": {"method": "r²SCAN+U", "program": "dft", "energy_above_hull_meV_per_atom": 19, "magnetic_order": "ferromagnetic", "kind_of_order_is_decided_in_this_method": false}, "notes_on_the_results": {"notes": ["At Mn, C1, C2, O1, O2 and O3, a coarser mesh of k-points may change the gradient by up to a quarter, or by 0.04 × 10²¹ V/m² where it is small.", "Where the asymmetry is near 1, Vzz's sign and axis say little.", "The remaining notes are on the crystal's structure and ground state.", "The magnetic order is undecided, since the lowest states are too close to rank with confidence.", "The electrons with a U may settle in several states, and this is the lowest that a search found in this cell.", "The ground state's Fermi level lies about 0.3 eV below a gap of about 3.3 eV, with 1 hole between them for every 20 atoms. A functional without exact exchange, or a high symmetry, can spread out a carrier that the real crystal traps.", "The crystal comes out as a metal with its U, which suits insulators: a U favours moments, and an order of charges or orbitals that would open a gap can be missed."]}, "run_times": {"this_property": ["r²SCAN+U single point with electric field gradients, 2 runs (20 atoms, spin-polarised): 33 s (448 k-points) and 2.0 min (1,152 k-points) on 16 vCPUs."]}}